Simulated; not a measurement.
{"title": "HF breaking the Si–Si back bond of (*GeH)(*Si)₂SiF, with H₂O as the proton's relay, on Si₀.₅Ge₀.₅(100)-(2×1), with one H on each dimer atom, at site 6", "sort": "cleavage of a back bond", "process": "chemical etching, by neutral molecules or atoms in a vacuum, with no ions, light or solvent", "equation": "(*GeH)(*Si)₂SiF + HF(g) + H₂O(g) → (*GeH)(*Si)SiF₂ + *SiH + H₂O(g)", "notation": "A star marks an atom that is bound to the rest of the solid, a dot a dangling bond, and (g) one molecule or atom in the gas.", "surface": "Si₀.₅Ge₀.₅(100)-(2×1), with one H on each dimer atom. On the reacting Si atom, F took the place of H.", "molecules": ["HF, hydrogen fluoride", "H₂O, water"], "series": [{"series": "A molecule breaks one of a surface atom's bonds (the etchant: HF; the surface: Si₀.₅Ge₀.₅(100)-(2×1), with one H on each dimer atom; the site: 6; the bond: to *Si (a back bond); the atom's end groups: F; the atom's bonds to the solid: 3)", "what_changes": "the proton's relay", "here": "H₂O"}, {"series": "A molecule breaks one of a surface atom's bonds (the etchant: HF; the proton's relay: H₂O; the surface: Si₀.₅Ge₀.₅(100)-(2×1), with one H on each dimer atom; the site: 6; the atom's end groups: F; the atom's bonds to the solid: 3; the kind of bond: one to the solid)", "what_changes": "the bond", "here": "to *Si (a back bond)"}, {"series": "A molecule breaks one of a surface atom's bonds (the etchant: HF; the proton's relay: H₂O; the atom's end groups: F; the atom's bonds to the solid: 3; the kind of bond: one to the solid)", "what_changes": "the surface and its site, and where an atom has unlike bonds the one that breaks", "here": "Si₀.₅Ge₀.₅(100)-(2×1), with one H on each dimer atom; site 6; (*GeH)(*Si)₂SiF; bond to *Si (a back bond)"}, {"series": "A molecule breaks one of a surface atom's bonds (the etchant: HF; the proton's relay: H₂O; the surface: Si₀.₅Ge₀.₅(100)-(2×1), with one H on each dimer atom; the site: 6; the atom's end groups at first: F; the kind of bond: one to the solid; the earlier steps' gas: HF)", "what_changes": "the number of earlier steps on that atom, and where an atom has unlike bonds the one that breaks", "here": "0, (*GeH)(*Si)₂SiF, bond to *Si (a back bond)"}], "method": {"slab": "The slab was cut from the bulk crystal, with 7 atomic layers and an H-capped back. The lowest 2 layers and their H are held. For this record DFT relaxed all but the 32 held atoms of the slab's 80 (Ge₂₈Si₂₈H₂₃F), in a periodic cell of 11.07 by 11.07 Å at 90° (1.22 nm²) that is 25 Å high. The cell's sides and the held atoms' places were set beforehand, with our DFT code, another plane-wave PAW code.", "dft": "Plane-wave PAW DFT in VASP 6.6.1, with a cutoff of 500 eV, a 2×2 mesh of k-points shifted from Γ by 0.5 and 0.5 of a step, Gaussian smearing of 0.01 eV and a dipole correction. Each gas is one molecule in a box, at the same cutoff. The PAW datasets are VASP's F_GW_new, Ge_GW, H_GW, O_GW_new and Si, whose projectors are applied in real space on slabs. Structures were converged on r²SCAN+rVV10's own forces, to 0.03 eV/Å unless a doubt says otherwise, by our optimiser, in which a learned potential only chooses the next point. Each energy is then a single point from a fresh start, with its total moment held at a whole number. Where a closed shell on a slab had orbitals that polarise easily, or a narrow gap, a start with opposed moments was tried too, and a triplet if that won, if the gap was narrow or, in r²SCAN+rVV10, if one atom had filled and empty levels close together. A molecule with a small gap was tried at other total moments. Other methods began from r²SCAN+rVV10's moments, and on a slab kept an open shell's total. The lowest state is given, and that search can miss a lower one. The values in HSE06-D3(BJ), rev-vdW-DF2 and RPBE are such single points on r²SCAN+rVV10's structures, and not those methods' own minima or saddles. RPBE has no dispersion term, so can put a state that dispersion binds, as it does a large adsorbed molecule, far too high. Short launches in RPBE start each run, seed its spins, and print the charges of r²SCAN+rVV10's orbitals, which they then hold still. Their energies and forces, of which VASP can warn, aren't used. HSE06's exact exchange is on VASP's coarser grid (PRECFOCK = Fast), which by an estimate puts about 1% of such cases off by 0.02 to 0.05 eV, or over 10% of a small value.", "search": "Paths were searched with the potential PET-MAD (PET-MAD-S 1.6, learned from r²SCAN without spin), with D3(BJ) added. From 2 choices of reacting atoms it relaxed 180 poses with the bonds half made, tried to climb from 9 of them to saddles, and drove the bonds from 16 other starts, and found 11 paths, repeats included. 9 of the lowest paths were then tried in DFT. The record gives one that runs downhill from the gas if there is one, and otherwise the lowest, preferring those without side reactions. Each saddle has a negative curvature in DFT, and was followed down on both sides. A lower path, or another reaction altogether, may exist. Any barrier between the gas and the path's start wasn't searched for in DFT. Beside those counts, a second search from 26 new starts, with another learned potential, offered DFT two further paths. The lowest product was also sought by a second search, from new starts.", "clusters": "A value “on a cluster” is the slab's in HSE06-D3(BJ), plus the named method's less HSE06-D3(BJ)'s on H18F2Ge2OSi7, which is cut from each structure around the reacting atoms, with H on its 12 cut bonds. A gas is its own cluster. Those runs are PySCF's, all-electron and scalar-relativistic (X2C), with density fitting and no counterpoise correction. The functionals are in x2c-TZVPPall with added diffuse functions, and the VV10 and rVV10 terms are evaluated on densities that were converged without them. Whatever the cluster leaves out, such as most of a molecule's binding by dispersion, stays the hybrid's. As a test of the cut, the change from r²SCAN+rVV10 to HSE06-D3(BJ) in the barrier differs by 0.04 eV between cluster and slab, or 4% of that value. In six steps of deposition, ωB97M-V's values on a cluster lay a mean 0.07 eV (6%) from its values on the whole slab in our DFT code, mostly binding more, and 0.19 eV (25%) for one adsorption.", "zero_point_terms": "They are harmonic, from the vibrations of 15 atoms at and around the reacting bonds, with all the others held. DFT's are from central differences of 0.03 Å, which soften the turning of an X–H, so that a free H₂'s or HF's reads up to about 200i cm⁻¹. "}, "known_errors": ["Where 17 saddles from the same search were set against experiments, mostly for small molecules on silicon and metals, r²SCAN+rVV10's energy from the gas was off by 0.38 eV on average (70% of their mean size), and too low in 16. Against seven measured activation energies of eliminations from silanes, halodisilanes and germanes in the gas, r²SCAN+rVV10 with zero-point terms was off by 0.18 eV on average (8%), and missed our mark on the changes between like reactions (0.28 eV off, or about 100% of their mean size). On those molecules ωB97M-V (7%) and CCSD(T) (5%) met our marks. The highest step of one atom's removal didn't predict the measured activation energies of eight whole etches of Si and SiO₂, and missed our mark. Three of those, all by halogens or their atoms, had a stage for which no path to a stable product was found, and the other five were off by 0.8 eV on average (about 80%). These checks, and any counts of repeated searches, are from calculations in our DFT code, another code. The quickest 26 of 28 steps that were searched afresh in both codes had the same sort of outcome, though in one a search found only a part of the path. Their r²SCAN+rVV10 barriers and other energies differed by a mean 0.018 eV (under 2%), and by at most 0.05 eV but for two reaction energies (0.13 and 0.28 eV), whose searches probably found different products. The other 2 weren't compared.", "In a random 44 steps with a whole barrier, a harder search from another seed moved that by a mean 0.04 eV (3%), and lowered no highest saddle by over 0.05 eV, but in two it found only a barrier 0.3 or 0.5 eV (5 or 48%) higher. Of eight with a partial or stray path, it lowered one by 1.05 eV (75% of those barriers' mean). Of 11 with no barrier, it gave a saddle in one. ", "Energies are electronic ones, extrapolated to no smearing, with no zero-point, thermal or entropy terms and no spin–orbit coupling. They hold for this slab and coverage, and the slab's size wasn't varied for this case."], "doubts": ["The alloy is one random arrangement, with each layer half Ge and every dimer Si–Ge, whereas Ge gathers at a real face."], "reacting_bonds": {"mechanism_searched": "The reacting Si atom gains F, and the Si atom from which it parts gains H. The proton goes by way of H₂O, which takes it and gives up one of its own.", "site_and_mechanism": "by a relay", "bonds_to_form": ["Si55–F81", "O83–H82", "Si48–H84"], "bonds_to_break": ["F81–H82", "O83–H84", "Si55–Si48"]}, "outcome": "One saddle was found on the path.", "values": [{"quantity": "barrier", "definition": "The energy of the saddle less that of the adsorbed complex. The path itself starts 0.06 eV above the latter, and no barrier between those two was calculated.", "eV": {"r²SCAN+rVV10": 1.16, "HSE06-D3(BJ)": 1.26, "rev-vdW-DF2": 1.17, "RPBE": 1.52, "ωB97M-V on a cluster": 1.28}, "agreement": "The slab's 3 methods with dispersion span 0.10 eV, or 9% of r²SCAN+rVV10's value.", "zero_point_term_to_add_eV": {"r²SCAN+rVV10": -0.05}}, {"quantity": "saddle's energy from the gas", "definition": "The energy of the saddle less that of the reactants apart. It's negative where the saddle lies below the gas's level.", "eV": {"r²SCAN+rVV10": 0.22, "HSE06-D3(BJ)": 0.43, "rev-vdW-DF2": 0.3, "RPBE": 1.21, "ωB97M-V on a cluster": 0.46}, "agreement": "The slab's 3 methods with dispersion agree on the sign, and span 0.21 eV, or 95% of r²SCAN+rVV10's value. RPBE, without dispersion, has the same sign as r²SCAN+rVV10.", "zero_point_term_to_add_eV": {"r²SCAN+rVV10": 0.11}}, {"quantity": "reverse barrier", "definition": "The energy of the saddle less that of the path's end.", "eV": {"r²SCAN+rVV10": 1.55, "HSE06-D3(BJ)": 1.49, "rev-vdW-DF2": 1.45, "RPBE": 1.58, "ωB97M-V on a cluster": 1.77}, "agreement": "The slab's 3 methods with dispersion span 0.10 eV, or 6% of r²SCAN+rVV10's value.", "zero_point_term_to_add_eV": {"r²SCAN+rVV10": 0.03}}, {"quantity": "adsorption energy", "definition": "The energy of the adsorbed complex less that of the reactants apart. It's negative where the gas binds, before it reacts. Only places near the reacting sites were searched.", "eV": {"r²SCAN+rVV10": -0.94, "HSE06-D3(BJ)": -0.84, "rev-vdW-DF2": -0.87, "RPBE": -0.3, "ωB97M-V on a cluster": -0.82}, "agreement": "The slab's 3 methods with dispersion agree on the sign, and span 0.10 eV, or 11% of r²SCAN+rVV10's value. RPBE, without dispersion, has the same sign as r²SCAN+rVV10.", "zero_point_term_to_add_eV": {"r²SCAN+rVV10": 0.16}}, {"quantity": "reaction energy", "definition": "The energy of the products apart less that of the reactants apart. It's negative where the step releases energy. The surface after was relaxed from this path's end, and may not be in its lowest form.", "eV": {"r²SCAN+rVV10": -0.98, "HSE06-D3(BJ)": -0.75, "rev-vdW-DF2": -0.84, "RPBE": -0.47, "ωB97M-V on a cluster": -0.98}, "agreement": "The slab's 3 methods with dispersion agree on the sign, and span 0.23 eV, or 23% of r²SCAN+rVV10's value. RPBE, without dispersion, has the same sign as r²SCAN+rVV10.", "zero_point_term_to_add_eV": {"r²SCAN+rVV10": 0.03}}, {"quantity": "reaction energy before anything leaves", "definition": "The energy of the path's end less that of the reactants apart.", "eV": {"r²SCAN+rVV10": -1.33, "HSE06-D3(BJ)": -1.06, "rev-vdW-DF2": -1.14, "RPBE": -0.37, "ωB97M-V on a cluster": -1.31}, "agreement": "The slab's 3 methods with dispersion agree on the sign, and span 0.27 eV, or 20% of r²SCAN+rVV10's value. RPBE, without dispersion, has the same sign as r²SCAN+rVV10.", "zero_point_term_to_add_eV": {"r²SCAN+rVV10": 0.08}}, {"quantity": "desorption energy of what leaves", "definition": "The energy of the products apart less that of the path's end. It includes the surface's relaxation afterwards, and no barrier to it was searched for.", "eV": {"r²SCAN+rVV10": 0.35, "HSE06-D3(BJ)": 0.31, "rev-vdW-DF2": 0.3, "RPBE": -0.1, "ωB97M-V on a cluster": 0.32}, "agreement": "The slab's 3 methods with dispersion agree on the sign, and span 0.05 eV, or 14% of r²SCAN+rVV10's value. RPBE, without dispersion, has the opposite sign to r²SCAN+rVV10.", "zero_point_term_to_add_eV": {"r²SCAN+rVV10": -0.06}}], "rate_constants": {"about": "log₁₀ of rates in s⁻¹ over one saddle at one site, by harmonic transition-state theory. Each takes its method's energies, and r²SCAN+rVV10's quantum vibrations of the atoms that the zero-point terms cover, with those under 50 cm⁻¹ raised to that. The spread is that of the methods with dispersion. It isn't the whole error, since tunnelling, other paths, anharmonic motion and the other atoms' entropy are left out. None is given where a barrier is too low for the theory, or from a molecule that the method binds by under 3kT. They haven't been checked against measurements, and aren't rates of growth or etching.", "tables": [{"of": "From the adsorbed complex over the saddle. The molecule can desorb instead, so this doesn't rank gases by how readily they react.", "rates": [{"celsius": 25, "log10_per_second": {"r²SCAN+rVV10": -7.6, "HSE06-D3(BJ)": -9.3, "rev-vdW-DF2": -7.7, "RPBE": -13.6, "ωB97M-V on a cluster": -9.6}, "spread_in_decades": 2.0}, {"celsius": 250, "log10_per_second": {"r²SCAN+rVV10": 0.3, "HSE06-D3(BJ)": -0.7, "rev-vdW-DF2": 0.2, "RPBE": -3.1, "ωB97M-V on a cluster": -0.9}, "spread_in_decades": 1.2}, {"celsius": 600, "log10_per_second": {"r²SCAN+rVV10": 4.4, "HSE06-D3(BJ)": 3.8, "rev-vdW-DF2": 4.4, "RPBE": null, "ωB97M-V on a cluster": 3.7}, "spread_in_decades": 0.7}]}, {"of": "Backwards from the path's end over the saddle. The molecule can desorb instead, so this doesn't rank gases by how readily they react.", "rates": [{"celsius": 25, "log10_per_second": {"r²SCAN+rVV10": -15.3, "HSE06-D3(BJ)": -14.2, "rev-vdW-DF2": -13.5, "RPBE": null, "ωB97M-V on a cluster": -19.0}, "spread_in_decades": 5.5}, {"celsius": 250, "log10_per_second": {"r²SCAN+rVV10": -4.1, "HSE06-D3(BJ)": -3.4, "rev-vdW-DF2": -3.1, "RPBE": null, "ωB97M-V on a cluster": -6.2}, "spread_in_decades": 3.1}, {"celsius": 600, "log10_per_second": {"r²SCAN+rVV10": 1.8, "HSE06-D3(BJ)": 2.2, "rev-vdW-DF2": 2.4, "RPBE": null, "ωB97M-V on a cluster": 0.6}, "spread_in_decades": 1.8}]}]}, "notes": ["A separate search over sites and conformers found no product of this equation alone that lies more than 0.05 eV below this path's."], "states": {"about": "All of these are r²SCAN+rVV10's, unless a key names another method. An atom's number is its place in the cell, and a bonded neighbour is any atom within about 1.3 times the sum of the covalent radii, which at a saddle can be a mere contact. Energies count from the surface before the step, with any arriving gas far away. An imaginary wavenumber is from DFT's curvature along a direction that the optimiser's model gave, so its size is roughly a lower limit. Stiff vibrations are the harmonic ones above 1300 cm⁻¹, of the atoms around the reacting bonds alone. A slab's gap and edges are those of the whole thin slab at its k-points, surface states and underside included, so they aren't the material's own. Those points omit Γ, so they can overstate even the slab's gap, and serve only to compare states. Where a molecule has no bound empty level, its LUMO is a state of its box. The dipole is the whole cell's, and is positive where its positive end is on top. Bader's charges are left out where their basins were doubtful, and on a slab with covalent bonds between like atoms, where their signs can mislead. Hirshfeld's are on another scale, and are usually several times smaller. ", "in_order": [{"state": "the surface before the step", "is": "a minimum", "lengths_Å": {"Si55–Si48": 2.36}, "stiff_vibrations_per_cm": [2085, 2093], "bonded_neighbours_Å": {"Si48": "Si35 2.36, Si55 2.36, Si40 2.39, Ge56 2.41", "Si55": "F80 1.62, Si47 2.35, Si48 2.36, Ge54 2.46"}, "hirshfeld_charges_e": {"Si48": -0.01, "Si55": 0.18}, "gap_eV": {"r²SCAN+rVV10": 1.61, "HSE06-D3(BJ)": 2.0}, "band_edges_from_the_vacuum_eV": {"r²SCAN+rVV10": {"highest_filled": -5.23, "lowest_empty": -3.62}, "HSE06-D3(BJ)": {"highest_filled": -5.46, "lowest_empty": -3.45}}, "dipole_e_Å": -0.11}, {"state": "the first arriving gas", "is": "a molecule of HF", "lengths_Å": {"F81–H82": 0.92}, "stiff_vibrations_per_cm": [4055], "bonded_neighbours_Å": {"F81": "H82 0.92", "H82": "F81 0.92"}, "hirshfeld_charges_e": {"F81": -0.22, "H82": 0.22}, "homo_lumo_gap_eV": {"r²SCAN+rVV10": 9.72, "HSE06-D3(BJ)": 10.73}}, {"state": "the second arriving gas", "is": "a molecule of H₂O", "lengths_Å": {"O83–H84": 0.96}, "stiff_vibrations_per_cm": [1629, 3778, 3882], "bonded_neighbours_Å": {"O83": "H84 0.96, H85 0.96", "H84": "O83 0.96"}, "hirshfeld_charges_e": {"O83": -0.31, "H84": 0.15}, "homo_lumo_gap_eV": {"r²SCAN+rVV10": 7.19, "HSE06-D3(BJ)": 7.95}}, {"state": "the adsorbed complex", "is": "a minimum off the path, the lowest that was found with the gas whole, which may lie at another site", "energy_eV": -0.94, "lengths_Å": {"O83–H82": 1.52, "F81–H82": 0.97, "O83–H84": 0.97, "H84–F80": 1.86, "F81–Ge44": 3.05}, "stiff_vibrations_per_cm": [1632, 2078, 2081, 2972, 3680, 3791], "bonded_neighbours_Å": {"Ge44": "Si51 2.39, Ge36 2.44, Ge52 2.44, Ge39 2.46", "F80": "Si55 1.64", "F81": "H82 0.97", "H82": "F81 0.97", "O83": "H85 0.96, H84 0.97", "H84": "O83 0.97"}, "hirshfeld_charges_e": {"Ge44": 0.01, "F80": -0.17, "F81": -0.21, "H82": 0.12, "O83": -0.21, "H84": 0.15}, "gap_eV": {"r²SCAN+rVV10": 1.6, "HSE06-D3(BJ)": 2.0}, "dipole_e_Å": 0.05}, {"state": "the path's start", "is": "a minimum", "energy_eV": -0.87, "lengths_Å": {"Si55–F81": 2.73, "O83–H82": 1.51, "Si48–H84": 3.45, "F81–H82": 0.98, "O83–H84": 0.97, "Si55–Si48": 2.36}}, {"state": "the saddle", "is": "a saddle", "energy_eV": 0.22, "lengths_Å": {"Si55–F81": 1.66, "O83–H82": 1.0, "Si48–H84": 2.06, "F81–H82": 1.57, "O83–H84": 1.07, "Si55–Si48": 3.09}, "angles_deg": {"H82–F81–Si55": 130, "Si48–Si55–F81": 83, "F81–H82–O83": 145, "H84–O83–H82": 98, "O83–H84–Si48": 161, "Si55–Si48–H84": 71}, "stiff_vibrations_per_cm": [1413, 1584, 2031, 2064, 2079, 3133, 3249], "bonded_neighbours_Å": {"Si48": "Si35 2.36, Si40 2.40, Ge56 2.42", "Si55": "F80 1.65, F81 1.66, Si47 2.38, Ge54 2.42", "F81": "Si55 1.66", "H82": "O83 1.00", "O83": "H82 1.00, H85 1.00, H84 1.07", "H84": "O83 1.07"}, "hirshfeld_charges_e": {"Si48": -0.09, "Si55": 0.26, "F81": -0.16, "H82": 0.17, "O83": -0.08, "H84": 0.1}, "gap_eV": {"r²SCAN+rVV10": 1.52, "HSE06-D3(BJ)": 1.9}, "dipole_e_Å": 0.1}, {"state": "the path's end", "is": "a minimum", "energy_eV": -1.33, "lengths_Å": {"Si55–F81": 1.62, "O83–H82": 0.97, "Si48–H84": 1.49, "F81–H82": 1.89, "O83–H84": 3.07, "Si55–Si48": 3.6}, "stiff_vibrations_per_cm": [1635, 2080, 2125, 2128, 3716, 3811], "bonded_neighbours_Å": {"Si48": "H84 1.49, Si35 2.34, Si40 2.36, Ge56 2.40", "Si55": "F80 1.61, F81 1.62, Si47 2.40, Ge54 2.42", "F81": "Si55 1.62", "H82": "O83 0.97", "O83": "H85 0.96, H82 0.97", "H84": "Si48 1.49"}, "hirshfeld_charges_e": {"Si48": 0.07, "Si55": 0.33, "F81": -0.16, "H82": 0.12, "O83": -0.27, "H84": -0.09}, "gap_eV": {"r²SCAN+rVV10": 1.75, "HSE06-D3(BJ)": 2.15}, "dipole_e_Å": -0.1}, {"state": "the surface after the step", "is": "a minimum", "lengths_Å": {"Si55–F81": 1.6, "Si48–H84": 1.49, "Si55–Si48": 3.59}, "stiff_vibrations_per_cm": [2081, 2106, 2141], "bonded_neighbours_Å": {"Si48": "H84 1.49, Si35 2.34, Si40 2.36, Ge56 2.40", "Si55": "F81 1.60, F80 1.61, Si47 2.40, Ge54 2.43", "F81": "Si55 1.60", "H84": "Si48 1.49"}, "hirshfeld_charges_e": {"Si48": 0.06, "Si55": 0.33, "F81": -0.19, "H84": -0.09}, "gap_eV": {"r²SCAN+rVV10": 1.75, "HSE06-D3(BJ)": 2.16}, "band_edges_from_the_vacuum_eV": {"r²SCAN+rVV10": {"highest_filled": -5.37, "lowest_empty": -3.62}, "HSE06-D3(BJ)": {"highest_filled": -5.61, "lowest_empty": -3.46}}, "dipole_e_Å": -0.2}, {"state": "the leaving gas", "is": "a molecule of H₂O", "lengths_Å": {"O83–H82": 0.96}, "stiff_vibrations_per_cm": [1636, 3785, 3888], "bonded_neighbours_Å": {"H82": "O83 0.96", "O83": "H85 0.96, H82 0.96"}, "hirshfeld_charges_e": {"H82": 0.15, "O83": -0.31}, "homo_lumo_gap_eV": {"r²SCAN+rVV10": 7.19, "HSE06-D3(BJ)": 7.96}}]}, "structures": {"about": "Positions in Å of the reacting groups and the atoms that hold them, with the vacuum along +z. The minima and saddles are r²SCAN+rVV10's. The slab is periodic in its plane, so two bonded atoms may be printed a cell apart.", "the path's start": "Si35 2.78 -0.02 12.36; Si40 0.03 2.76 12.60; Si47 -1.27 -1.46 13.97; Si48 1.46 1.27 13.83; Ge54 2.32 -2.24 15.11; Si55 0.58 -0.52 15.09; Ge56 3.27 2.16 15.14; F80 0.44 -0.16 16.67; F81 -1.42 1.27 15.58; H82 -0.90 1.83 16.20; O83 -0.06 2.74 17.06; H84 0.88 2.50 17.00; H85 -0.11 3.68 16.81", "the saddle": "Si35 2.69 -0.01 12.43; Si40 0.11 2.76 12.55; Si47 -1.30 -1.49 14.03; Si48 1.33 1.22 13.93; Ge54 2.46 -2.35 15.18; Si55 0.41 -1.17 15.66; Ge56 3.22 2.15 15.12; F80 -0.07 -2.33 16.72; F81 0.40 -0.02 16.86; H82 -0.20 1.44 16.86; O83 -0.31 2.27 16.32; H84 0.05 1.91 15.39; H85 -1.27 2.54 16.26", "the path's end": "Si35 2.76 -0.02 12.36; Si40 0.04 2.83 12.52; Si47 -1.30 -1.52 14.07; Si48 1.50 1.41 13.72; Ge54 2.42 -2.38 15.19; Si55 0.35 -1.29 15.79; Ge56 3.24 2.17 15.17; F80 -0.14 -2.33 16.93; F81 0.44 0.04 16.70; H82 0.18 1.91 16.63; O83 0.08 2.84 16.37; H84 0.53 0.51 14.42; H85 -0.71 3.14 16.83"}, "run_times": ["search for the step's paths with the learned potential PET-MAD and D3(BJ) (85 atoms): 3,409 s on 16 vCPUs (AMD EPYC).", "starts for a second search with the learned potential PET-MAD and D3(BJ) (85 atoms): 256 s on 8 vCPUs (AMD EPYC).", "searches for saddles and their ends with a learned potential, and not DFT (85 atoms): 65 s on one shared H100.", "single points on a second search's paths with the learned potential PET-MAD and D3(BJ) (85 atoms): 87 s on 4 vCPUs (AMD EPYC).", "search for the lowest product with the learned potential PET-MAD and D3(BJ), 2 runs (82 to 85 atoms): 175 to 218 s each on 16 vCPUs (AMD EPYC).", "first guesses at the step's saddles with the learned potential PET-MAD and D3(BJ) (82 atoms): 230 s on 16 vCPUs (AMD EPYC).", "relaxations with a learned potential, and not DFT (82 atoms): 29 s on one shared H100.", "checks of the proposed structures with the learned potential PET-MAD and D3(BJ) (82 atoms): 29 s on 8 vCPUs (AMD EPYC).", "single points of a molecule or a capped cluster in HSE06-D3(BJ), ωB97M-V, r²SCAN+rVV10, in a triple-zeta basis, in PySCF, 5 runs (25 to 30 atoms): 249 to 434 s each on 16 vCPUs (AMD EPYC).", "single points of a molecule or a capped cluster in HSE06-D3(BJ), ωB97M-V, r²SCAN+rVV10, in a triple-zeta basis, in PySCF, 3 runs (2 to 3 atoms): 10 to 12 s each on 8 vCPUs (AMD EPYC, Intel Xeon)."]}